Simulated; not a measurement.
{"formula": "Cu2O(SeO4)", "space_group": "C2/c", "property": "Bader charges", "method": {"name": "r²SCAN+U (U = 3 eV on Cu), with Bader's analysis of the density", "program": "our DFT code", "known_error": "In our tests on over 100 crystals, our DFT code's and VASP's mean charges of an element differed by 0.01 e in the median, and by about 0.3 e at most, in perchlorates, where our DFT code's match a calculation with all the electrons."}, "notes": ["A Bader charge is not an oxidation state: in a salt it's usually smaller, and in an alloy it also counts how the atoms share the space.", "Our own script averages the atoms' charges, and gives any maximum of the density on a bond between two like atoms of a non-metal or metalloid to those atoms.", "The remaining notes are on the crystal's structure and ground state.", "In our tests on ten oxides and oxychlorides of divalent Cu, the gap in r²SCAN with a U missed measured ones by 0.4 eV on average, and was from 1.0 too narrow to 0.4 too wide.", "r²SCAN+U can choose the wrong magnetic order, or give one to a crystal that really has none."], "caution": "The crystal's structure or ground state is in some doubt; see the notes after the results.", "structure": {"cell": {"a": 7.892, "b": 8.032, "c": 6.898, "beta": 121.83}, "sites": [["Cu", "4a", 0, 0, 0], ["Cu", "4c", 0.25, 0.25, 0], ["Se", "4e", 0, 0.355, 0.25], ["O", "4e", 0, 0.8724, 0.25], ["O", "8f", 0.1021, 0.222, 0.1543], ["O", "8f", 0.1783, 0.4678, 0.4473]], "relaxed_in": "r²SCAN+U (U = 3 eV on Cu)", "starting_structure": "a calculated one from the Alexandria database"}, "values": {"mean_charges_e": {"Cu": 1.27, "Se": 2.99, "O": -1.11}, "mean_basin_volumes_Å3": {"Cu": 9.8, "Se": 8.0, "O": 13.1}}, "ground_state": {"method": "r²SCAN+U", "program": "our DFT code", "energy_above_hull_meV_per_atom": 63, "magnetic_order": "antiferromagnetic"}, "notes_on_the_results": {"notes": ["The remaining notes are on the crystal's structure and ground state.", "Another structure of this formula, one built by analogy with a form of Cu₂SO₅, in space group C2/m, lies 52 meV per atom below the crystal."]}, "run_times": {"this_property": ["Our DFT code, r²SCAN+U single point with Bader charges (16 atoms, 240 k-points, spin-polarised): 70 s on 16 vCPUs (AMD EPYC)."]}}